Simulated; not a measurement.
{"material": "Cmcm VB(010) on Pm-3m ScAl₃(100)", "family": "joints between two conductors", "design": {"substrate": "ScAl3", "film": "VB", "fit": 1}, "method": "One abrupt interface between two stoichiometric slabs in vacuum, at 0 K, with the film strained to the substrate. Each crystal was relaxed beforehand in r²SCAN+rVV10 in VASP. The learned potential PET-MAD ranked its faces and endings, and with D3 chose the arrangement, and but for a ferromagnet set the film's thinning and inner displacements and each slab's far face, which DFT holds as they are. r²SCAN+rVV10 in our DFT code (PAW, 480 eV, dipole correction) relaxed up to 6 Å on each side of the interface, and the same atoms of each slab alone, for up to three pairs of endings. The values are those of the pair with the highest work of separation less what its two cuts cost in the potential.", "check_against_measurements": {"summary": "The works were compared with published values for 30 pairs. The 6 pairs of solid elements, whose values rest on estimated surface energies, were 0.27 J/m² off (root mean square), but the 24 of a metal on a carbide, nitride or boride, mostly measured as liquid drops and then raised by 28% (the median by which the solid metals' calculated surface energies exceed their liquids' measured surface tensions), were 1.3 J/m² too high on average, and their differences hardly beat predicting none (1.15 against 1.26 J/m²). The work functions of 41 faces, nearly all of elements, were 0.31 eV off, and 0.11 eV too low on average. Works between other compounds, and the distance, are unchecked. About a fifth of the library was added after this comparison: most of its magnets, ordered alloys and semimetals, every crystal of over 24 atoms, and those with Pr, Nd or a noble gas.", "properties": {"work of separation": {"bar": "missed, with an error in a change of 1.18 J/m², against a bar of 0.45 and 1.44 for predicting no change", "least_change_taken_as_resolved": "1.45 J/m²"}, "contact potential": {"bar": "missed, with an error in a change of 0.41 eV, against a bar of 0.30 and 0.82 for predicting no change", "least_change_taken_as_resolved": "0.45 eV"}}}, "known_limit": "Where a line on other endings gives only their values, their warnings weren't printed. Such an ending may have a field, charge in its bands, next to no gap or rearranged atoms, as about half of those in a test of junctions did.", "warnings": ["Nothing tests whether the two crystals would react, or whether this interface could be grown. Other faces, endings or oxygen contents can give very different values."], "substrate": {"formula": "ScAl3", "space_group": "Pm-3m", "lattice_lengths_A": [4.079, 4.079, 4.079], "face": "(100)", "cells_in_the_ending": 1, "outer_planes_before_relaxing": "Al₂, ScAl at 2.0 Å", "bare_work_function_eV": 4.41}, "film": {"formula": "VB", "space_group": "Cmcm", "lattice_lengths_A": [3.031, 7.999, 2.955], "face": "(010)", "cells_in_the_ending": 1, "outer_planes_before_relaxing": "V, B at 0.7 Å, B at 1.7 Å, V at 2.4 Å", "bare_work_function_eV": 4.35}, "fit": "2 cells of VB(010) on 1 of ScAl₃(100), with [10-1] along [010], in 16.6 Å² and 36 atoms; the film is strained by −2.4% and −4.8% in the plane and +1.2% along its normal", "values": {"work_of_separation_J_per_m2": 5.32, "shortest_distance_across_A": 2.43, "contact_potential_eV": -0.05}, "standard_errors": {}, "definitions": {"work_of_separation_J_per_m2": "The energy to part the interface into two relaxed slabs, with the film still strained.", "shortest_distance_across_A": "The shortest distance between an atom of the substrate and one of the film.", "contact_potential_eV": "The film's work function less the substrate's, on the bare faces that join."}, "search": ["the learned potential PET-MAD, with D3's dispersion, relaxed 32 placings of 4 pairs of endings, and has a work of separation of 5.76 J/m² for this one", "ScAl₃ ends, before relaxing and in one cell of its face, in Al₂, ScAl at 2.0 Å", "VB ends, before relaxing and in one cell of its face, in V, B at 0.7 Å, B at 1.7 Å, V at 2.4 Å"], "other_endings": ["in the same DFT with ScAl₃ ending in ScAl, Al₂ at 2.0 Å, which ranks 0.65 J/m² behind: contact potential +0.63 eV and work of separation 4.69 J/m²"], "bonding": "shortest distance across 2.43 Å (B–Al, the film's atom first); contacts within 1.17 times their covalent radii and 0.7 Å of both atoms' shortest: V–Al 48.1 per nm² at 2.64–2.69 Å", "structure": {"cell_A": [[4.079, 0.0, 0.0], [0.0, 4.079, 0.0], [0.0, 0.0, 35.84]], "symbols": "Sc Al Al Al Sc Al Al Al Sc Al Al Al V B B V V B B V V B B V V B B V V B B V V B B V", "substrate_atoms": 12, "positions_from_the_learned_potential_A": [[4.08, 0.0, 6.75], [2.04, 2.04, 6.73], [0.0, 2.04, 8.76], [2.04, 0.01, 8.76], [4.08, 0.0, 10.83], [2.04, 2.04, 10.83], [4.08, 2.04, 12.87], [2.04, 0.0, 12.87], [0.0, 0.0, 14.9], [2.04, 2.04, 14.92], [0.0, 2.05, 17.0], [2.04, 0.01, 17.0], [1.02, 1.03, 29.11], [3.06, 1.03, 28.46], [2.04, 0.01, 27.47], [0.0, 0.01, 26.75], [2.04, 0.01, 25.12], [2.04, 2.05, 24.42], [1.02, 1.03, 23.42], [3.06, 1.03, 22.72], [1.02, 1.03, 21.09], [3.07, 1.02, 20.37], [2.04, 0.01, 19.4], [0.0, 0.01, 18.65], [3.06, 3.07, 29.11], [1.02, 3.07, 28.46], [0.0, 2.05, 27.47], [2.04, 2.05, 26.75], [0.0, 2.05, 25.12], [0.0, 0.01, 24.42], [3.06, 3.07, 23.42], [1.02, 3.07, 22.72], [3.06, 3.07, 21.09], [1.02, 3.08, 20.37], [0.0, 2.05, 19.4], [2.04, 2.05, 18.73]], "relaxed_positions_A": [[4.08, 0.0, 6.75], [2.04, 2.04, 6.73], [0.0, 2.04, 8.76], [2.04, 0.01, 8.76], [4.08, 0.0, 10.83], [2.04, 2.04, 10.83], [4.08, 2.04, 12.87], [2.04, 0.0, 12.87], [0.0, 0.0, 14.92], [2.04, 2.04, 14.92], [0.0, 2.05, 17.04], [2.04, 0.01, 17.04], [1.02, 1.02, 29.21], [3.06, 1.02, 28.56], [2.04, 0.0, 27.57], [0.0, 0.01, 26.85], [2.04, 0.01, 25.22], [2.04, 2.05, 24.52], [1.02, 1.03, 23.52], [3.06, 1.03, 22.81], [1.02, 1.03, 21.17], [3.07, 1.02, 20.44], [2.04, 0.01, 19.47], [0.0, 0.01, 18.71], [3.06, 3.06, 29.21], [1.02, 3.06, 28.56], [0.0, 2.04, 27.57], [2.04, 2.05, 26.85], [0.0, 2.05, 25.22], [0.0, 0.01, 24.52], [3.06, 3.07, 23.52], [1.02, 3.07, 22.81], [3.06, 3.06, 21.17], [1.02, 3.07, 20.44], [0.0, 2.05, 19.47], [2.04, 2.05, 18.8]], "largest_force_eV_per_A": 0.013}, "run_times": ["structure search with the learned potential PET-MAD and D3 (36 atoms): 111 s on 16 vCPUs (AMD EPYC).", "r²SCAN+rVV10 relaxation of a slab in our DFT code, 5 runs (12 to 36 atoms): 20 to 39 s each on 16 vCPUs (AMD EPYC).", "r²SCAN+rVV10 single point of a slab in our DFT code, 5 runs (12 to 36 atoms): 4 to 41 s each on 16 vCPUs (AMD EPYC)."]}